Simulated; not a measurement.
{"material": "amorphous Sr₀.₉Tb₀.₁O₁.₀₅ on GaN", "family": "amorphous insulators on GaN and silicon carbide", "design": {"channel": "GaN", "host": "Sr", "guest": "Tb", "share": 0.1, "nitrogen": 0}, "what": "one cell of amorphous Sr₀.₉Tb₀.₁O₁.₀₅", "formula": "Sr41Tb4O47", "method": "Quenched from the melt with the learned potential PET-MAD, which also gave the vibrations, and relaxed with its cell in r²SCAN (our DFT code). The gap with vibrations is from one snapshot, so its difference from the gap at rest is noisy. A gap is at Γ. It passes over one filled level for every 20 anions, and up to as many empty ones that are spread over fewer than ten atoms. The optical permittivity is from r²SCAN in VASP.", "check_against_measurements": {"summary": "Barriers for holes were compared with 18 photoemission values from three groups, mostly of simple oxides on GaN. A change of insulator within one group's values was 0.63 eV off, against 1.03 eV for predicting no change, but among the metal oxides alone it was hardly better than predicting no change. Barriers for electrons failed the same check (1.6 eV off, no better than no change), and oxynitrides, the interface's own dipole and the other properties are unchecked.", "properties": {"barrier for holes": {"bar": "missed, with an error in a change of 0.63 eV, where 0.5 was allowed and predicting no change gives 1.03", "least_change_taken_as_resolved": "0.65 eV"}}, "failed": {"barrier for electrons": "an error in a change of 1.63 eV, against a bar of 0.50 and 1.60 for predicting no change"}}, "known_limit": "Against 12 measured cases on GaN and SiC, ten of this method's conduction edges were within about 0.8 eV, as often high as low. MgO's was about 3 eV too low, and that of an oxide of Al and Ti 1.5 eV too high. So a change in the barrier for electrons between insulators was no better than predicting none. Where our DFT code holds a lanthanide's 4f shell in the core, it uses pslibrary's PAW files with an added f projector. That projector was set by agreement with VASP, so a repeat in VASP isn't wholly independent.", "caveats": ["The learned potential treated Tb as Y. DFT has Tb with its 4f shell in the core, so the edges leave out any 4f levels.", "By our own rule, a cell is partly crystallised if its cations' strongest Bragg peak is over half a perfect crystal's. Glassy ones have 0.15 to 0.4 of it, and some lie between.", "The hybrid's gaps of these glasses can miss those of real films by about 2 eV either way. Silica's is 9.9 eV against a measured 8.9 (Afanas'ev and Stesmans, 2000), and MgO's barriers on GaN are 2.3 eV for holes and 0.1 for electrons, against a measured 1.2 and 2.8 (Supardan and colleagues, 2019)."], "quench_ps": 14.1, "partly_crystallised": false, "gap_ev": {"r2scan": 2.349, "hse06": 3.265, "dielectric_dependent_pbe0": 4.371, "dielectric_dependent_pbe0_with_vibrations": 4.218}, "cations": {"Sr": {"anions_around": 5.0, "median_bond_angstrom": 2.495}, "Tb": {"anions_around": 5.0, "median_bond_angstrom": 2.243}}, "largest_force_left_ev_angstrom": 0.028, "structure_from_learned_potential": {"lattice_angstrom": [[12.227, 0.0, 0.0], [0.0, 12.227, 0.0], [0.0, 0.0, 12.227]], "sites_fractional": [["Sr", 0.3914, 0.6541, 0.6094], ["Sr", 0.7634, 0.608, 0.0791], ["Sr", 0.4177, 0.4633, 0.1902], ["Sr", 0.3523, 0.1758, 0.7148], ["Sr", 0.6188, 0.4219, 0.5162], ["Sr", 0.2401, 0.0971, 0.2695], ["Sr", 0.4592, 0.0854, 0.0257], ["Sr", 0.2357, 0.8346, 0.0938], ["O", 0.3238, 0.3384, 0.8352], ["Sr", 0.0924, 0.8431, 0.6178], ["O", 0.4182, 0.6543, 0.8048], ["O", 0.046, 0.1891, 0.3231], ["Sr", 0.5818, 0.8667, 0.5514], ["Sr", 0.3163, 0.9321, 0.4903], ["O", 0.8258, 0.2204, 0.1604], ["O", 0.3729, 0.2015, 0.1581], ["O", 0.4827, 0.4044, 0.3693], ["Sr", 0.1844, 0.3945, 0.71], ["O", 0.1136, 0.966, 0.1652], ["Sr", 0.7034, 0.2507, 0.8274], ["Sr", 0.6505, 0.8955, 0.9415], ["O", 0.0574, 0.161, 0.9575], ["Sr", 0.0568, 0.8864, 0.3438], ["O", 0.7607, 0.5279, 0.4131], ["O", 0.6419, 0.1145, 0.9639], ["Sr", 0.4569, 0.446, 0.7735], ["Sr", 0.9226, 0.795, 0.8659], ["O", 0.6191, 0.4964, 0.164], ["Sr", 0.5942, 0.6221, 0.3274], ["Sr", 0.9223, 0.6239, 0.3131], ["O", 0.1248, 0.375, 0.0903], ["Sr", 0.4805, 0.866, 0.2166], ["O", 0.6279, 0.0088, 0.2055], ["Sr", 0.641, 0.677, 0.7678], ["O", 0.1201, 0.5895, 0.7363], ["O", 0.9816, 0.7255, 0.4792], ["Sr", 0.1184, 0.5905, 0.5335], ["Sr", 0.8101, 0.9561, 0.6729], ["O", 0.4593, 0.0129, 0.6118], ["Sr", 0.7944, 0.6783, 0.5353], ["O", 0.834, 0.6774, 0.7219], ["O", 0.9202, 0.4684, 0.1988], ["O", 0.5733, 0.3095, 0.6849], ["O", 0.2668, 0.646, 0.0078], ["O", 0.8328, 0.9393, 0.9982], ["O", 0.5887, 0.8124, 0.3683], ["O", 0.3193, 0.2048, 0.4304], ["O", 0.2524, 0.8426, 0.7404], ["O", 0.9338, 0.6176, 0.9717], ["O", 0.8765, 0.9893, 0.2442], ["Sr", 0.7464, 0.3855, 0.2632], ["Sr", 0.4647, 0.674, 0.0088], ["O", 0.747, 0.9642, 0.4812], ["Sr", 0.0068, 0.1165, 0.1401], ["O", 0.7847, 0.1403, 0.695], ["O", 0.1366, 0.3912, 0.5053], ["Tb", 0.2237, 0.6965, 0.8433], ["Sr", 0.2678, 0.6858, 0.3105], ["Sr", 0.4988, 0.2085, 0.3192], ["O", 0.3119, 0.9111, 0.2938], ["O", 0.6779, 0.2448, 0.4137], ["Sr", 0.1464, 0.9946, 0.8597], ["Tb", 0.7521, 0.0739, 0.0956], ["Tb", 0.3165, 0.3879, 0.4494], ["O", 0.5867, 0.6464, 0.5716], ["O", 0.3355, 0.0712, 0.8753], ["O", 0.7986, 0.7472, 0.2308], ["O", 0.4349, 0.6685, 0.2107], ["O", 0.3506, 0.4644, 0.6082], ["O", 0.9863, 0.9479, 0.7464], ["O", 0.1088, 0.8118, 0.9404], ["Sr", 0.9392, 0.3447, 0.0361], ["Sr", 0.4243, 0.91, 0.7949], ["O", 0.4507, 0.8785, 0.0118], ["Sr", 0.1264, 0.1807, 0.5086], ["O", 0.255, 0.4899, 0.3164], ["Sr", 0.0966, 0.5742, 0.0782], ["O", 0.2522, 0.7348, 0.5], ["Sr", 0.2342, 0.2539, 0.9865], ["Sr", 0.932, 0.5305, 0.8011], ["Sr", 0.9696, 0.1747, 0.7831], ["Sr", 0.0862, 0.3789, 0.2843], ["O", 0.151, 0.1984, 0.702], ["O", 0.0882, 0.7183, 0.2218], ["O", 0.8768, 0.3467, 0.849], ["O", 0.1347, 0.9843, 0.4886], ["Sr", 0.9542, 0.8411, 0.1151], ["Tb", 0.7337, 0.8967, 0.3105], ["O", 0.654, 0.7032, 0.9568], ["Sr", 0.6272, 0.1446, 0.5799], ["Sr", 0.8477, 0.1435, 0.3671], ["O", 0.6379, 0.8696, 0.7456]]}, "structure_after_r2scan": {"lattice_angstrom": [[12.078, -0.234, 0.561], [-0.234, 11.911, -0.234], [0.561, -0.234, 12.67]], "sites_fractional": [["Sr", 0.3815, 0.6566, 0.6112], ["Sr", 0.7487, 0.6184, 0.0713], ["Sr", 0.4309, 0.4377, 0.1947], ["Sr", 0.3632, 0.1817, 0.7119], ["Sr", 0.604, 0.4251, 0.5172], ["Sr", 0.2452, 0.106, 0.2715], ["Sr", 0.459, 0.0951, 0.0259], ["Sr", 0.2344, 0.8436, 0.0871], ["O", 0.3147, 0.352, 0.8338], ["Sr", 0.103, 0.835, 0.6146], ["O", 0.4111, 0.6668, 0.8009], ["O", 0.0518, 0.1869, 0.3364], ["Sr", 0.5827, 0.8602, 0.5554], ["Sr", 0.3331, 0.9369, 0.4743], ["O", 0.8332, 0.2228, 0.1677], ["O", 0.3909, 0.2179, 0.1698], ["O", 0.4917, 0.4045, 0.3681], ["Sr", 0.1848, 0.3934, 0.7108], ["O", 0.1192, 0.9821, 0.1647], ["Sr", 0.7009, 0.2475, 0.8289], ["Sr", 0.6497, 0.8996, 0.9327], ["O", 0.0471, 0.1619, 0.956], ["Sr", 0.0715, 0.8913, 0.3406], ["O", 0.7525, 0.5322, 0.4117], ["O", 0.6527, 0.1116, 0.9718], ["Sr", 0.4566, 0.4568, 0.7673], ["Sr", 0.92, 0.7959, 0.8673], ["O", 0.6306, 0.4836, 0.164], ["Sr", 0.5913, 0.6244, 0.323], ["Sr", 0.9104, 0.6372, 0.3069], ["O", 0.1196, 0.354, 0.1046], ["Sr", 0.48, 0.8632, 0.2088], ["O", 0.6216, 0.0203, 0.219], ["Sr", 0.6345, 0.6792, 0.7641], ["O", 0.1219, 0.5935, 0.7276], ["O", 0.9872, 0.7178, 0.4728], ["Sr", 0.1168, 0.5811, 0.5258], ["Sr", 0.8213, 0.9507, 0.6578], ["O", 0.4643, 0.0137, 0.6144], ["Sr", 0.8002, 0.6675, 0.5432], ["O", 0.834, 0.6693, 0.7233], ["O", 0.9286, 0.4723, 0.2059], ["O", 0.5722, 0.3058, 0.6947], ["O", 0.252, 0.6531, 0.0002], ["O", 0.825, 0.922, 0.0052], ["O", 0.555, 0.8259, 0.3748], ["O", 0.3261, 0.1925, 0.432], ["O", 0.2553, 0.8441, 0.7363], ["O", 0.9348, 0.6092, 0.9729], ["O", 0.868, 0.9941, 0.2333], ["Sr", 0.7468, 0.3867, 0.268], ["Sr", 0.4481, 0.6731, 0.0019], ["O", 0.7518, 0.9607, 0.4768], ["Sr", 0.0202, 0.1379, 0.1446], ["O", 0.7938, 0.1382, 0.6918], ["O", 0.1395, 0.3813, 0.5247], ["Tb", 0.2154, 0.7013, 0.8423], ["Sr", 0.2669, 0.6836, 0.3042], ["Sr", 0.5142, 0.1958, 0.322], ["O", 0.3019, 0.9071, 0.2846], ["O", 0.6783, 0.2439, 0.4211], ["Sr", 0.1481, 0.0001, 0.8476], ["Tb", 0.7562, 0.0714, 0.1013], ["Tb", 0.3186, 0.38, 0.4505], ["O", 0.5848, 0.6488, 0.5781], ["O", 0.342, 0.0837, 0.8783], ["O", 0.769, 0.7416, 0.2365], ["O", 0.439, 0.6591, 0.1979], ["O", 0.3656, 0.4529, 0.6046], ["O", 0.9846, 0.9438, 0.7466], ["O", 0.1043, 0.826, 0.94], ["Sr", 0.9332, 0.3466, 0.0364], ["Sr", 0.4273, 0.9155, 0.7915], ["O", 0.4478, 0.8852, 0.0145], ["Sr", 0.1234, 0.1719, 0.52], ["O", 0.2527, 0.4843, 0.3309], ["Sr", 0.0876, 0.5682, 0.0814], ["O", 0.26, 0.7304, 0.4945], ["Sr", 0.2308, 0.2522, 0.9744], ["Sr", 0.9288, 0.5271, 0.8015], ["Sr", 0.9677, 0.1662, 0.7899], ["Sr", 0.0822, 0.3816, 0.2893], ["O", 0.1584, 0.1883, 0.7061], ["O", 0.0861, 0.725, 0.2138], ["O", 0.8767, 0.3416, 0.8555], ["O", 0.1425, 0.9758, 0.4903], ["Sr", 0.9607, 0.8519, 0.1116], ["Tb", 0.7193, 0.9023, 0.3123], ["O", 0.6436, 0.6971, 0.9477], ["Sr", 0.6384, 0.1437, 0.5841], ["Sr", 0.85, 0.1452, 0.3661], ["O", 0.6418, 0.8749, 0.7409]]}, "run_times": ["r²SCAN and HSE06 on the channel's crystal in our DFT code (4 atoms): 11 s on 16 vCPUs (Intel Xeon).", "melt, quench and vibrations of the glass with PET-MAD, 6 runs (92 atoms): 839 to 1,090 s each on 4 vCPUs (AMD EPYC, Intel Xeon).", "r²SCAN relaxation of the glass in our DFT code, 6 runs (92 atoms): 147 to 1,183 s each on 16 vCPUs (AMD EPYC, Intel Xeon).", "levels of the glass in our DFT code, once with HSE06 and twice with dielectric-dependent PBE0, 6 runs (92 atoms): 291 to 490 s each on 16 vCPUs (AMD EPYC, Intel Xeon).", "melt and quench of the insulator on the channel with PET-MAD, 10 runs (292 atoms): 576 to 1,419 s each on 16 vCPUs (AMD EPYC, Intel Xeon).", "r²SCAN relaxation of the stack in our DFT code, 10 runs (382 atoms): 804 to 1,933 s each on 16 vCPUs (AMD EPYC, Intel Xeon)."]}